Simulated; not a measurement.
{"formula": "NbVO5", "space_group": "P4/nmm", "property": "refractive index and optical absorption", "method": {"name": "r²SCAN by independent particles, moved to HSE06's gap, without excitons, local fields, phonons or spin–orbit coupling", "program": "dft", "known_error": "In our tests on 54 crystals with direct gaps over 1.2 eV, it missed the refractive index measured below the gap by 3% on average, while Abbe numbers were about a quarter too high, and absorption near the edge was often only half the measured."}, "notes": ["The onsets share the error of HSE06's gap. In our tests on 25 oxides of early transition metals to which it gave 2 to 4 eV, HSE06 missed the measured gap, mostly an edge of absorption, by 0.4 eV on average, and was usually too wide.", "The remaining notes are on the crystal's structure and ground state.", "In our tests on thirteen oxides of pentavalent V, the gap in r²SCAN was from 13% narrower than the measured one to 30% wider, and more often wider."], "caution": "The crystal's structure or ground state is in some doubt; see the notes after the results.", "values": {"refractive_index_at_long_wavelengths": 2.23, "electronic_permittivity": 4.95, "refractive_index_at_589_nm": 2.32, "refractive_index_at_589_nm_by_polarisation": {"across c": 2.34, "along c": 2.27}, "birefringence_at_long_wavelengths": 0.049, "birefringence_at_589_nm": 0.071, "abbe_number": 17, "onset_of_direct_absorption_at_1_per_μm_eV": 3.94, "onset_above_band_gap_eV": 0.86, "onset_of_direct_absorption_at_10_per_μm_eV": 4.53, "direct_absorption_at_589_nm_per_μm": 0, "efficiency_of_an_ideal_solar_cell_0.5_μm_thick_by_direct_absorption_percent": 1.2}, "structure": {"origin_choice": 2, "cell": {"a": 6.763, "c": 4.1}, "sites": [["Nb", "2c", 0.25, 0.25, 0.3038], ["V", "2a", 0.75, 0.25, 0], ["O", "2c", 0.25, 0.25, 0.7348], ["O", "8i", 0.25, 0.5416, 0.2336]], "relaxed_in": "r²SCAN", "starting_structure": "a calculated one from the Materials Project"}, "ground_state": {"method": "r²SCAN", "program": "dft", "energy_above_hull_meV_per_atom": 8, "magnetic_order": "none"}, "notes_on_the_results": {"notes": ["Every transition is moved up by 0.98 eV, which makes the least direct gap 3.08 eV, as in HSE06. That is also its band gap.", "The transition across r²SCAN's least direct gap, at Γ, is forbidden or nearly so: its Kane energy 2|p|²/m is under 0.01 eV. The first transition at that point whose mean Kane energy is 1 eV or more lies 1.49 eV higher.", "Direct absorption that is under 1 per μm, but can still matter in a thick piece, begins at the least direct gap of 3.08 eV.", "Some polarisation reaches 1 per μm at 3.48 eV, and at 4.24 eV all of them do, a spread of 0.76 eV. By axis, it is first reached at 3.48 eV across c and 4.24 eV along c.", "Up to 10 eV, the mean ε₂, smoothed, has peaks of 11 at 5.0 eV, 8.8 at 6.2 eV and 5.3 at 8.4 eV.", "Sunlight (AM1.5G) offers 1.5 mA/cm² above the band gap of 3.08 eV, of which a film 500 nm thick on a mirror, with no reflection at its front, absorbs 0.5. With only the radiative loss of a perfect absorber with that gap, a film's efficiency would be 1.2%.", "The remaining notes are on the crystal's structure and ground state.", "The crystal lies 8 meV per atom above another structure of this formula, one from the Materials Project in space group P2_1/c."]}, "run_times": {"this_property": ["HSE06 single point with band energies (14 atoms, 54 k-points, bands at 5 k-points): 15 s on 16 vCPUs (AMD EPYC).", "r²SCAN single point with independent-particle optics, 2 runs (14 atoms, 80 k-points): 17 s (1 k-point for the optics, 41 empty bands) and 3.4 min (62 empty bands) on 4 vCPUs (Intel Xeon).", "Together these used 19 vCPU-minutes."]}}